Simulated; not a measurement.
{"formula": "BaBeF4", "space_group": "Pnma", "property": "effective masses", "method": {"name": "r²SCAN without spin–orbit coupling or phonons, as the bare bands' conductivity masses, averaged over each edge's carriers at 300 K", "program": "The DFT code and BoltzTraP2 26.3.1", "known_error": "We have no test on bands as narrow as its holes', whose masses depend strongly on the functional, and whose real carriers often hop as small polarons, while in our tests the electrons' masses of 12 semiconductors were 8% off HSE06's."}, "notes": ["A carrier's mass is the harmonic mean over directions.", "The distance to the next band is the least at one k-point, among the states within 0.1 eV of the edge.", "Coordinates of k are in the reciprocal axes of the conventional cell.", "The remaining notes are on the crystal's structure and ground state.", "The gap of a halide in r²SCAN is typically 25 to 35% too narrow, by our tests."], "values": {"electron_mass_mₑ": 0.55, "electron_masses_by_direction_mₑ": {"along b": 0.47, "along a": 0.59, "along c": 0.62}, "electron_density_of_states_mass_mₑ": 0.54, "effective_density_of_conduction_states_at_300_K_per_cm3": 1e+19, "conduction_bottom_at": "Γ", "distance_to_the_next_conduction_band_eV": 0.69, "hole_mass_mₑ": 16, "hole_masses_by_direction_mₑ": {"along b": 8.5, "along c": 22, "along a": 41}, "hole_density_of_states_mass_mₑ": 20, "effective_density_of_valence_states_at_300_K_per_cm3": 2.2e+21, "valence_top_at": "near k = (0, 0, 0.33)", "distance_to_the_next_valence_band_eV": 0.0}, "structure": {"cell": {"a": 8.874, "b": 5.261, "c": 7.042}, "sites": [["Ba", "4c", 0.1874, 0.25, 0.1544], ["Be", "4c", 0.0539, 0.25, 0.6937], ["F", "4c", 0.1738, 0.25, 0.5361], ["F", "4c", 0.389, 0.25, 0.8715], ["F", "8d", 0.08, 0.0121, 0.8211]], "relaxed_in": "r²SCAN", "starting_structure": "a measured one from the Crystallography Open Database"}, "ground_state": {"method": "r²SCAN", "program": "dft", "energy_above_hull_meV_per_atom": 0, "magnetic_order": "none"}, "run_times": {"this_property": ["r²SCAN single point with band energies, 5 runs (24 atoms, 36 k-points): from 10 s (bands at 39 k-points) to 22 s (bands at 320 k-points) on 16 vCPUs (AMD EPYC), summing to 84 s.", "r²SCAN single point with band energies (24 atoms, 36 k-points, bands at 1 k-point): 14 s on 4 vCPUs (AMD EPYC).", "BoltzTraP2, band interpolation and Boltzmann transport (24 atoms, 16 bands, 313 irreducible k-points): 7 s on 4 vCPUs (AMD EPYC).", "Together these used 24 vCPU-minutes."]}}